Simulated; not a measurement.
{"formula": "Ti4SnPN2", "space_group": "P-6m2", "property": "relaxed structure and formation energy", "method": {"name": "r²SCAN", "program": "dft", "known_error": "On compounds other than oxides and halides in our tests, it missed measured formation enthalpies by 0.06 eV per atom and volumes by 1.6% on average. Its competing phases and elements may have used any of our builds. Put on one zero, their energies agreed within 0.13 meV per atom in nine of ten, but about one magnetic run in fifty ended in another state."}, "notes": ["A learned potential took the relaxation's first steps, and DFT finished it. No distortion of lower symmetry was looked for, except any that an order of spins or orbitals brings, so the crystal may be unstable against one.", "The values with spin–orbit coupling rest on a further run, with no atom moved. All the others leave it out.", "The hull is built from a list of measured and predicted phases of these elements, in the same method. Most of those were relaxed by a learned potential and then loosely by DFT, which in a few left the potential's cell as it was.", "In our tests the cohesive energies of 22 transition metals missed by 0.4 eV per atom on average, and a compound carries its elements' errors in proportion.", "The states at the Fermi level are averaged over about 0.1 eV.", "A label such as Ti1 counts that element's sites, in the structure's order.", "Our list of phases has no other structure of this formula, so none was compared."], "structure": {"cell": {"a": 3.138, "c": 12.43}, "sites": [["Ti", "2g", 0, 0, 0.3631], ["Ti", "2h", "1/3", "2/3", 0.1853], ["Sn", "1a", 0, 0, 0], ["P", "1d", "1/3", "2/3", 0.5], ["N", "2i", "2/3", "1/3", 0.2712]], "relaxed_in": "r²SCAN", "before_relaxation": {"source": "a calculated one from the Open Quantum Materials Database", "space_group": "P-6m2", "cell": {"a": 3.137, "c": 12.477}, "sites": [["Ti", "2g", 0, 0, 0.3628], ["Ti", "2h", "1/3", "2/3", 0.1851], ["Sn", "1a", 0, 0, 0], ["P", "1d", "1/3", "2/3", 0.5], ["N", "2i", "2/3", "1/3", 0.2707]]}}, "values": {"formation_energy_eV_per_atom": -1.367, "energy_above_hull_meV_per_atom": 86, "cohesive_energy_eV_per_atom": 5.74, "band_gap_eV": 0.0, "states_at_fermi_level_per_eV_per_atom": 0.53, "unenhanced_sommerfeld_coefficient_mJ_per_K2_per_mol_of_atoms": 1.24, "density_g_per_cm3": 5.78, "volume_Å3_per_atom": 13.25, "magnetic_order": "none", "formation_energy_with_spin_orbit_eV_per_atom": -1.367, "band_gap_with_spin_orbit_eV": 0.0, "states_at_fermi_level_with_spin_orbit_per_eV_per_atom": 0.52, "dimensions_of_bonding": 3, "is_polar": false, "nearest_neighbours_Å": {"Ti–N": 2.1, "Ti–P": 2.49, "Ti–Sn": 2.93}, "neighbours": {"Ti1": "3 N at 2.14 Å, 3 P at 2.49 Å and 10 Ti (3 at 2.86, 6 at 3.14 and 1 at 3.40 Å) [TiN₃P₃ octahedron, angles 78 to 94°]", "Ti2": "3 N at 2.10 Å, 9 Ti (3 at 2.86 and 6 at 3.14 Å) and 3 Sn at 2.93 Å", "Sn": "6 Ti at 2.93 Å and 6 Sn at 3.14 Å [anticuboctahedron]", "P": "6 Ti at 2.49 Å", "N": "6 Ti (3 at 2.10 and 3 at 2.14 Å)"}, "lowest_mixture_of_other_formulas": [{"formula": "Ti3PN", "space_group": "Cmcm", "share_of_atoms": 0.625, "formation_energy_eV_per_atom": -1.547, "structure_is_from": "Alexandria"}, {"formula": "TiN", "space_group": "Fm-3m", "share_of_atoms": 0.25, "formation_energy_eV_per_atom": -1.943, "structure_is_from": "the Materials Project"}, {"formula": "Sn", "share_of_atoms": 0.125}], "energy_above_that_mixture_meV_per_atom": 86}, "notes_on_the_results": {"notes": ["Through its 3 P and 3 N, Ti1 shares a face with 1 Ti, edges with 9 Ti, and corners with 9 Ti (Ti–N/P–Ti 137 to 178°). Through its 3 N, Ti2 shares edges with 3 Ti, and corners with 9 Ti (Ti–N–Ti 97 to 178°). That count leaves out Sn.", "The formation energy is relative to ω-Ti (lower in r²SCAN than its usual form), grey Sn, black P (measured enthalpies usually start from red P or else from white P, which lies higher) and N₂ molecules.", "No lower state came from starting with parallel or opposed spins."]}, "run_times": {"relaxation_and_ground_state": ["The learned potential PET-MAD, first guess at the structure, which DFT may not use (8 atoms): 12 s on 4 vCPUs (AMD EPYC).", "r²SCAN single point, 11 runs (8 atoms): from 7 s (432 k-points, light settings) to 15 s (363 k-points, spin-polarised, light settings) on 4 vCPUs (AMD EPYC), summing to 2.1 min.", "r²SCAN single point, 2 runs (16 atoms, spin-polarised, light settings): 12 s (216 k-points) and 12 s (288 k-points) on 16 vCPUs (AMD EPYC).", "r²SCAN relaxation (8 atoms, 432 k-points, 5 steps): 18 s on 4 vCPUs (AMD EPYC).", "r²SCAN relaxation (8 atoms, 1,024 k-points, 5 steps): 11 s on 16 vCPUs (AMD EPYC).", "r²SCAN single point with band energies (8 atoms, 588 k-points, bands at 204 k-points): 23 s on 4 vCPUs (AMD EPYC).", "r²SCAN single point with density of states (8 atoms, 243 k-points, 1,944-point k-mesh for the density of states): 16 s on 4 vCPUs (AMD EPYC).", "r²SCAN+SOC single point with density of states (8 atoms, 243 k-points, 1,944-point k-mesh for the density of states): 18 s on 16 vCPUs (AMD EPYC).", "Together these used 27 vCPU-minutes."]}}